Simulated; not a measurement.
{"formula": "Ba5Sc6O14", "space_group": "Cmc2_1", "property": "large polarons", "method": {"name": "r²SCAN, by Fröhlich's model and Feynman's solution of it, from the band masses, the Born charges and the vibrations at Γ", "program": "dft", "known_error": "In our tests on six simple semiconductors and halides, the electrons' coupling lay within 20% of the value that follows from measurements in five (listed by Devreese, arXiv:cond-mat/0004497) and was half of it in CuCl (whose measured phonon we took from memory), and holes, edges of d or f bands and compounds of Pb, Bi or Po weren't tested."}, "notes": ["Masses are in electron masses, at the polar phonons' energy from each band edge, and α is the Fröhlich coupling. The model leaves out short-range forces, which can trap a carrier whatever its α.", "Here k is in the reciprocal vectors of the cell that is given.", "The remaining notes are on the crystal's structure and ground state.", "The gap in r²SCAN is typically 20 to 30% too narrow, by our tests."], "values": {"electron_frohlich_coupling": 2.88, "electron_polaron_binding_meV": 134, "electron_polaron_mass_m_e": 0.98, "hole_frohlich_coupling": null, "hole_polaron_binding_meV": null, "hole_polaron_mass_m_e": null, "mean_longitudinal_polar_phonon_meV": 45}, "structure": {"cell": {"a": 12.933, "b": 12.187, "c": 11.664}, "sites": [["Ba", "4a", 0, 0.0198, 0], ["Ba", "8b", 0.1402, 0.3266, 0.0441], ["Ba", "8b", 0.1563, 0.3769, 0.4769], ["Sc", "4a", 0, 0.2021, 0.2934], ["Sc", "4a", 0, 0.487, 0.7674], ["Sc", "8b", 0.1412, 0.1496, 0.7326], ["Sc", "8b", 0.242, 0.0985, 0.2647], ["O", "4a", 0, 0.1326, 0.6734], ["O", "4a", 0, 0.1955, 0.1278], ["O", "4a", 0, 0.3609, 0.3285], ["O", "4a", 0, 0.4976, 0.6005], ["O", "8b", 0.1274, 0.1455, 0.3682], ["O", "8b", 0.1287, 0.4363, 0.8491], ["O", "8b", 0.1566, 0.1467, 0.8989], ["O", "8b", 0.218, 0.2775, 0.6644], ["O", "8b", 0.2214, 0.0269, 0.6597]], "relaxed_in": "r²SCAN", "starting_structure": "a calculated one from the Alexandria database"}, "ground_state": {"method": "r²SCAN", "program": "dft", "energy_above_hull_meV_per_atom": 128, "magnetic_order": "none"}, "notes_on_the_results": {"notes": ["ε∞ is 3.43 and ε₀ is 13.0, and 1/ε∞ − 1/ε₀, as a mean over directions, is 0.212. The longitudinal polar modes that screen most lie between 15 and 91 meV. One mean stands for them only roughly.", "Electrons, at Γ: the conductivity mass is 0.53, and α uses ⟨√m⟩² = 0.52. Summed over the polar modes, α is 2.88, and with a mean phonon of 45 meV the length √(ħ/2mω) is 12.8 Å. The polaron is bound by 134 meV, and its mass is 0.98.", "Holes, at a point near k = (0.67, 0, 0): the conductivity mass is 18, and α uses ⟨√m⟩² = 14. Summed over the polar modes, α is 15.32, and with a mean phonon of 44 meV the length √(ħ/2mω) is 2.5 Å. The polaron is bound by 1220 meV, and its mass is 21000. With the band's anisotropy, the coupling adds to the polaron's mass, to first order, as α = 18.61 would in a round band. By direction and band, the masses run from about 5.7 to 110 or more, so one mass stands for them only roughly. The polaron's binding and mass are unsure, since so strongly coupled a carrier may well trap itself and hop, which a large polaron's model doesn't describe. None of these numbers for the holes counts as a value, since in some directions their band turns back short of the energy at which its mass is fitted, so that the fitted masses jump from one direction to the next, and since in r²SCAN another valley at a point near k = (0, 0.36, 0), or a flat stretch of the band, lies within 0.05 eV of their edge, and the model leaves that out.", "Each band within 0.12 eV of an edge is calculated out to 0.4 Å⁻¹ from it, and interpolated smoothly between the calculated directions. The conductivity mass is from the carriers' mean squared speed in those bands, by Boltzmann's weights. Their kT is set to two fifths of the phonons' energy, so that a parabolic band's current would be carried at that energy.", "For the coupling and the range of masses, a band is taken as a parabola in each direction, which understates α and the polaron's mass where it flattens further out. Where it doesn't reach the phonons' energy, the parabola is fitted where it comes nearest to that, and is rough. In the coupling, a split-off band counts by its Boltzmann factor at 300 K, or is left out if it's over 0.04 eV away and flat in some direction. A polaron's mass is the conductivity mass times the factor that Feynman's whole solution gives for the ellipsoid that best fits its band."]}, "run_times": {"this_property": ["r²SCAN DFPT Γ-point phonons, permittivity and Born charges with their ground state (50 atoms, 16 k-points, further k-points of its own for the field's response): 6.9 min on 16 vCPUs (AMD EPYC).", "r²SCAN single point with band energies, 4 runs (50 atoms, 16 k-points): from 18 s (bands at 7 k-points) to 3.7 min (bands at 98 k-points) on 16 vCPUs, summing to 6.0 min.", "Together these used 3.4 vCPU-hours."]}}